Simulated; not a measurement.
{"formula": "Mn3Fe5", "space_group": "Pmm2", "property": "altermagnetism and spin splitting", "method": {"name": "r²SCAN", "program": "dft", "known_error": "Its classing of a given order agreed with a second analysis for all 137 antiferromagnets in our tests, so it is as sure as the calculated order and structure."}, "notes": ["These values belong to the calculated collinear order, which may well not be the real one, and another order would have others.", "The remaining notes are on the crystal's structure and ground state.", "r²SCAN puts the magnetic metals Cr, Fe and Co too low in energy beside many of their compounds, so one that has been made can seem unstable, most of all where that element is among its competing phases.", "r²SCAN can give a metal moments that are too large, or that the real one lacks, and can choose the wrong order.", "r²SCAN's large moments on Mn made several metals' volumes over 5% too large in our tests."], "structure": {"cell": {"a": 2.933, "b": 5.928, "c": 5.729}, "sites": [["Mn", "1a", 0, 0, 0], ["Mn", "2h", 0.5, 0.2523, 0.2463], ["Fe", "1a", 0, 0, 0.5155], ["Fe", "1b", 0, 0.5, 0.5081], ["Fe", "1b", 0, 0.5, 0.9871], ["Fe", "2h", 0.5, 0.2571, 0.7388]], "relaxed_in": "r²SCAN", "starting_structure": "a calculated one from the Alexandria database"}, "values": {"is_altermagnet": false, "largest_spin_moment_within_a_sphere_μB": 3.37}, "ground_state": {"method": "r²SCAN", "program": "dft", "energy_above_hull_meV_per_atom": 57, "magnetic_order": "antiferromagnetic"}, "notes_on_the_results": {"notes": ["In the calculated order, spins are parallel out to 2.50 Å, and opposed in all of the Mn1–Mn2 pairs at 2.53 Å and in all of the Fe3–Mn2 pairs at 2.55 Å. An element's sites are numbered as they come in the structure. The real crystal's pattern can be another.", "It isn't an altermagnet, since a translation takes one spin's atoms to the other's, which makes the two spins' bands the same at every k-point. None of the orders that were searched is one."]}}